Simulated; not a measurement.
{"formula": "Cu5Si2S7", "space_group": "Cc", "property": "electric field gradients and quadrupole couplings", "method": {"name": "r²SCAN", "program": "dft", "known_error": "In our tests on 74 crystals, 83 quadrupole couplings of various elements lay typically 10% from the measured ones, and within 25% four times in five, though small ones can be far off."}, "notes": ["The gradients are for atoms at rest. Vzz is the tensor's principal value of largest size. A coupling is the size of eQVzz/h, for the isotope's tabulated quadrupole moment Q (Stone, IAEA, INDC(NDS)-0833, 2021). A site's number counts its element's sites in the structure's order.", "The remaining notes are on the crystal's structure and ground state.", "A real form can lie above another if it is made at high pressure or temperature. DFT can also misrank two forms, as r²SCAN puts rutile above anatase, and hcp Co above bcc."], "caution": "Some of these results are doubtful; see the notes after them.", "values": {"sites": {"Cu1": {"Vzz_1e21_V_per_m2": -1.75, "asymmetry": 0.26, "Vzz_axis": "at 19° to its shortest bond (to S)", "isotope": "63Cu", "quadrupole_coupling_size_MHz": 9.32, "highest_NQR_line_MHz": 4.71}, "Cu2": {"Vzz_1e21_V_per_m2": -1.06, "asymmetry": 0.97, "Vzz_axis": "at 16° to its shortest bond (to S)", "isotope": "63Cu", "quadrupole_coupling_size_MHz": 5.66, "highest_NQR_line_MHz": 3.24}, "Cu3": {"Vzz_1e21_V_per_m2": 1.56, "asymmetry": 0.97, "Vzz_axis": "at 84° to its shortest bond (to S)", "isotope": "63Cu", "quadrupole_coupling_size_MHz": 8.32, "highest_NQR_line_MHz": 4.77}, "Cu4": {"Vzz_1e21_V_per_m2": 2.06, "asymmetry": 0.71, "Vzz_axis": "at 89° to its shortest bond (to S)", "isotope": "63Cu", "quadrupole_coupling_size_MHz": 11.0, "highest_NQR_line_MHz": 5.93}, "Cu5": {"Vzz_1e21_V_per_m2": 1.73, "asymmetry": 0.95, "Vzz_axis": "at 59° to its shortest bond (to S)", "isotope": "63Cu", "quadrupole_coupling_size_MHz": 9.22, "highest_NQR_line_MHz": 5.26}, "Si1": {"Vzz_1e21_V_per_m2": 2.73, "asymmetry": 0.12}, "Si2": {"Vzz_1e21_V_per_m2": 2.62, "asymmetry": 0.18}, "S1": {"Vzz_1e21_V_per_m2": 9.49, "asymmetry": 0.17, "isotope": "33S", "quadrupole_coupling_size_MHz": 15.9, "highest_NQR_line_MHz": 8.0}, "S2": {"Vzz_1e21_V_per_m2": 9.53, "asymmetry": 0.11, "isotope": "33S", "quadrupole_coupling_size_MHz": 16.0, "highest_NQR_line_MHz": 8.01}, "S3": {"Vzz_1e21_V_per_m2": 9.51, "asymmetry": 0.06, "isotope": "33S", "quadrupole_coupling_size_MHz": 16.0, "highest_NQR_line_MHz": 7.98}, "S4": {"Vzz_1e21_V_per_m2": -10.0, "asymmetry": 0.85, "isotope": "33S", "quadrupole_coupling_size_MHz": 16.8, "highest_NQR_line_MHz": 9.38}, "S5": {"Vzz_1e21_V_per_m2": 9.67, "asymmetry": 0.11, "isotope": "33S", "quadrupole_coupling_size_MHz": 16.2, "highest_NQR_line_MHz": 8.12}, "S6": {"Vzz_1e21_V_per_m2": 9.53, "asymmetry": 0.14, "isotope": "33S", "quadrupole_coupling_size_MHz": 16.0, "highest_NQR_line_MHz": 8.02}, "S7": {"Vzz_1e21_V_per_m2": 10.9, "asymmetry": 0.08, "isotope": "33S", "quadrupole_coupling_size_MHz": 18.2, "highest_NQR_line_MHz": 9.13}}}, "structure": {"cell": {"a": 16.249, "b": 6.304, "c": 9.544, "beta": 92.19}, "sites": [["Cu", "4a", 0, 0.1464, 0], ["Cu", "4a", 0.0682, 0.3261, 0.3533], ["Cu", "4a", 0.2147, 0.3355, 0.0727], ["Cu", "4a", 0.2846, 0.1762, 0.4361], ["Cu", "4a", 0.4292, 0.1718, 0.1474], ["Si", "4a", 0.1395, 0.1713, 0.7077], ["Si", "4a", 0.3554, 0.3356, 0.7755], ["S", "4a", 0.0391, 0.3266, 0.802], ["S", "4a", 0.1076, 0.1491, 0.1593], ["S", "4a", 0.171, 0.3302, 0.5215], ["S", "4a", 0.2475, 0.1695, 0.8631], ["S", "4a", 0.3195, 0.3443, 0.2348], ["S", "4a", 0.3915, 0.1692, 0.5934], ["S", "4a", 0.4516, 0.3204, 0.9339]], "relaxed_in": "r²SCAN", "starting_structure": "a measured one from the Crystallography Open Database"}, "ground_state": {"method": "r²SCAN", "program": "dft", "energy_above_hull_meV_per_atom": 8, "magnetic_order": "none"}, "notes_on_the_results": {"notes": ["At Cu2, a coarser mesh of k-points changes the gradient by 8%.", "By Löwdin's projections, Cu1's d orbitals hold 9.75 electrons, and dxy + dx²−y² − (dxz + dyz)/2 − dz² is 0.00, with z along the axis of Vzz; Cu4's d orbitals hold 9.77 electrons, and dxy + dx²−y² − (dxz + dyz)/2 − dz² is −0.02, with z along the axis of Vzz; Cu5's d orbitals hold 9.74 electrons, and dxy + dx²−y² − (dxz + dyz)/2 − dz² is 0.00, with z along the axis of Vzz. These counts move charge from anions to cations, so they compare only between sites with like neighbours, and to about 0.03 electron. A positive imbalance makes Vzz more positive, but uneven p orbitals, which aren't counted, often outweigh it.", "At Si1, Si2, S1, S2, S3, S4, S5, S6 and S7, a coarser mesh of k-points may change the gradient by up to a quarter, or by 0.04 × 10²¹ V/m² where it is small.", "Where the asymmetry is near 1, Vzz's sign and axis say little.", "The remaining notes are on the crystal's structure and ground state.", "The crystal lies 8 meV per atom above another structure of this formula, one built by analogy with a form of Cu₅Sn₂S₇, in space group C2.", "The ground state's Fermi level lies about 0.2 eV below a gap of about 2.1 eV, with 2 holes between them for every 28 atoms."]}, "run_times": {"this_property": ["r²SCAN single point with electric field gradients, 2 runs (28 atoms): 34 s (120 k-points) and 1.8 min (240 k-points) on 16 vCPUs (AMD EPYC).", "r²SCAN single point (28 atoms, 192 k-points): 81 s on 16 vCPUs (AMD EPYC).", "Together these used 59 vCPU-minutes."]}}